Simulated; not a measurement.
{"formula": "W3Ni3C", "space_group": "Fd-3m", "property": "optical response and colour of a metal", "method": {"name": "r²SCAN", "program": "dft", "known_error": "In our tests on 21 metals, its reflectance near 633 nm missed the measured one by 4 percentage points in the median, but by 19 to 28 in copper, TiN and AuAl₂, and in an earlier test by 38 in VN."}, "notes": ["The spectrum is that of independent particles, without local fields or spin–orbit coupling. The free electrons' damping isn't calculated, but taken as 0.1 eV. The transitions between bands are smeared by 0.1 eV, and their lifetimes, which would smooth peaks and dips, are left out.", "A reflectance is a flat surface's at normal incidence, and the colour is that of its mirror reflection in daylight. They and ε are means over polarisations. The film is free-standing and has that mean ε, and the sunlight is AM1.5G. The sphere is far smaller than the wavelength, and a value for a range is a mean over photon energy.", "The lowest plasmon is taken as the first energy at which ε₁ rises through zero with an ε₂ under 2, or under 5 if that zero is sharp."], "values": {"unscreened_plasma_energy_of_free_electrons_eV": 1.99, "lowest_plasmon_eV": null, "interband_onset_eV": null, "reflectance_percent": {"450 nm": 55, "550 nm": 60, "633 nm": 65, "650 nm": 66}, "permittivity_at_633_nm": {"ε1": -7.3, "ε2": 31}, "interband_ε2": {"0.5 eV": 129, "0.75 eV": 57, "1 eV": 52, "1.25 eV": 43, "1.5 eV": 46, "2 eV": 29, "3 eV": 19, "5 eV": 11}, "plasmonic_quality_−ε1/ε2_at_633_nm": 0.24, "colour_CIELAB": {"L*": 82, "a*": 0, "b*": 5, "C*": 5}, "sunlight_absorbed_by_an_opaque_piece_percent": 36, "daylight_through_a_10_nm_film_percent": 16, "absorption_of_a_small_sphere_in_water_um2_per_um3": {"400 to 700 nm": 12, "700 to 1350 nm": 3.1}, "mean_interband_ε2_from_800_to_2500_nm": 57}, "structure": {"origin_choice": 2, "cell": {"a": 11.009}, "sites": [["W", "48f", 0.4156, 0.125, 0.125], ["Ni", "16c", 0, 0, 0], ["Ni", "32e", 0.2094, 0.2094, 0.2094], ["C", "16d", 0.5, 0.5, 0.5]], "relaxed_in": "r²SCAN", "starting_structure": "a calculated one from the Open Quantum Materials Database"}, "ground_state": {"method": "r²SCAN", "program": "dft", "energy_above_hull_meV_per_atom": 75, "magnetic_order": "none"}, "notes_on_the_results": {"notes": ["The mean ε₁ first rises through zero at 0.78 eV, but with an ε₂ of 58 that is too damped to count as a plasmon. The mean ε has no plasmon up to 24 eV.", "The mean ε₂ of the transitions between bands is already over 1 at 0.3 eV, the lowest energy that is looked at, so no onset is given.", "The absorption of a small sphere of it in water has no strong, clear peak between 0.5 and 5 eV, but rises to 47 μm² per μm³ by 5 eV. The sphere's plasmon needs ε₁ near −3.5 and a small ε₂."]}, "run_times": {"this_property": ["r²SCAN single point with independent-particle optics (28 atoms, 6×6×6 k-mesh, 428 bands, k·p interpolation between the k-points): 3.8 min on 4 vCPUs (AMD EPYC)."]}}